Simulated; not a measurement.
{"formula": "NbNi12Ge3", "space_group": "P4/mmm", "property": "electric field gradients and quadrupole couplings", "method": {"name": "r²SCAN", "program": "our DFT code", "known_error": "In our tests on 74 crystals, 83 quadrupole couplings of various elements lay typically 10% from the measured ones, and within 25% four times in five, though small ones can be far off."}, "notes": ["The gradients are for atoms at rest. Vzz is the tensor's principal value of largest size. A coupling is the size of eQVzz/h, for the isotope's tabulated quadrupole moment Q (Stone, IAEA, INDC(NDS)-0833, 2021). A site's number counts its element's sites in the structure's order."], "caution": "Some of these results are doubtful; see the notes after them.", "structure": {"cell": {"a": 3.568, "c": 14.183}, "sites": [["Nb", "1a", 0, 0, 0], ["Ni", "1c", 0.5, 0.5, 0], ["Ni", "1d", 0.5, 0.5, 0.5], ["Ni", "2h", 0.5, 0.5, 0.2526], ["Ni", "4i", 0, 0.5, 0.1286], ["Ni", "4i", 0, 0.5, 0.3764], ["Ge", "1b", 0, 0, 0.5], ["Ge", "2g", 0, 0, 0.2558]], "relaxed_in": "r²SCAN", "starting_structure": "a calculated one from the Alexandria database"}, "values": {"sites": {"Nb": {"Vzz_1e21_V_per_m2": 2.84, "asymmetry": 0.0, "Vzz_axis": "along c", "isotope": "93Nb", "quadrupole_coupling_size_MHz": 22.0, "highest_NQR_line_MHz": 3.66}, "Ni1": {"Vzz_1e21_V_per_m2": -4.04, "asymmetry": 0.0, "isotope": "61Ni", "quadrupole_coupling_size_MHz": 15.8, "highest_NQR_line_MHz": 7.92}, "Ni2": {"Vzz_1e21_V_per_m2": -5.33, "asymmetry": 0.0, "isotope": "61Ni", "quadrupole_coupling_size_MHz": 20.9, "highest_NQR_line_MHz": 10.4}, "Ni3": {"Vzz_1e21_V_per_m2": -4.67, "asymmetry": 0.0, "isotope": "61Ni", "quadrupole_coupling_size_MHz": 18.3, "highest_NQR_line_MHz": 9.14}, "Ni4": {"Vzz_1e21_V_per_m2": -4.36, "asymmetry": 0.19, "isotope": "61Ni", "quadrupole_coupling_size_MHz": 17.1, "highest_NQR_line_MHz": 8.59}, "Ni5": {"Vzz_1e21_V_per_m2": -4.99, "asymmetry": 0.06, "isotope": "61Ni", "quadrupole_coupling_size_MHz": 19.6, "highest_NQR_line_MHz": 9.79}, "Ge1": {"Vzz_1e21_V_per_m2": 0.07, "asymmetry": 0.0, "isotope": "73Ge", "quadrupole_coupling_size_MHz": 0.343, "highest_NQR_line_MHz": 0.057}, "Ge2": {"Vzz_1e21_V_per_m2": 0.74, "asymmetry": 0.0, "isotope": "73Ge", "quadrupole_coupling_size_MHz": 3.49, "highest_NQR_line_MHz": 0.582}}}, "ground_state": {"method": "r²SCAN", "program": "our DFT code", "energy_above_hull_meV_per_atom": 5, "magnetic_order": "none"}, "notes_on_the_results": {"notes": ["By Löwdin's projections, Nb's d orbitals hold 4.43 electrons, and dxy + dx²−y² − (dxz + dyz)/2 − dz² is +0.11, with z along the axis of Vzz. These counts move charge from anions to cations, so they compare only between sites with like neighbours, and to about 0.03 electron. A positive imbalance makes Vzz more positive, but uneven p orbitals, which aren't counted, often outweigh it.", "The gradient at Ni1, Ni2, Ni3, Ni4 and Ni5 is less sure than the known error says. In our repeats of gradients over 0.3 × 10²¹ V/m² that passed our other checks, our DFT code's and VASP's sizes differed by over a quarter at 17 of 48 sites of Ni and 12 of 44 of Ir, against 4% of all others.", "At Ni1, Ni2, Ni3, Ni4, Ni5, Ge1 and Ge2, a coarser mesh of k-points may change the gradient by up to a quarter, or by 0.04 × 10²¹ V/m² where it is small."]}, "run_times": {"this_property": ["Our DFT code, r²SCAN single point with electric field gradients (16 atoms, 972 k-points): 18 s on 16 vCPUs (AMD EPYC).", "Our DFT code, r²SCAN single point with electric field gradients (16 atoms, 484 k-points): 74 s on 4 vCPUs (Intel Xeon).", "Our DFT code, r²SCAN single point (16 atoms, 1,176 k-points): 82 s on 16 vCPUs (Intel Xeon).", "Together these used 32 vCPU-minutes."]}}